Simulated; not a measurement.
{"formula": "Sc4Pt5In", "space_group": "P4/mmm", "property": "orbital make-up of the electronic states", "method": {"name": "r²SCAN, with Löwdin's projections of the states", "program": "our DFT code", "known_error": "In our tests on 61 crystals, our DFT code and VASP agreed within 0.05 eV on a centre and 1 point on a share nine times in ten, but another choice of orbitals often changes a share by 10 to 60% of itself, and typically moves a centre by 0.1 eV, or by 0.3 for an early metal's d and 0.7 for a metal's p."}, "notes": ["Our DFT code projects the states on free atoms' orbitals, made orthogonal by Löwdin's method, and our own script averages over energy, so counts and shares are approximate.", "A shell's centre is the mean energy of the middle 80% of its filled states, over all its element's atoms, and its marks are the means around their 10% and 90% points. Its count includes its share of the bonds, so a formally empty shell has one too.", "Energies are from the Fermi level, and states are counted down to −12 eV, or −17 for Sc 3d, In 5s and In 5p. A shell may have gaps between its marks, so its centre is a mean and needn't be a level. Weight in a distant band can pull a mark far out, and the centre too.", "Densities of states are of both spins, and are converged to about 5%, except beside narrow peaks and in dips. Those at the Fermi level are averaged over about 0.1 eV, so beside a steep edge they take in its tail.", "The rest of the states lies in shells that aren't named, such as most elements' outer s, or in no orbital, as between the atoms. Most metals' empty p shells aren't projected on, so their neighbours' counts and shares take in part of that weight.", "The d shell of Sc is wide enough to take in part of the neighbours' states, so its weight in the filled states and at the Fermi level can be too high.", "These states are calculated without spin–orbit coupling, which would split In 5p and Pt 5d."], "caution": "The crystal's structure or ground state is in some doubt; see the notes after the results.", "values": {"filled_shells": {"Sc 3d": {"electrons_per_atom": 1.8, "centre_eV": -3.09, "lower_mark_eV": -5.2, "upper_mark_eV": -0.5}, "Pt 5d": {"electrons_per_atom": 9.0, "centre_eV": -3.7, "lower_mark_eV": -5.0, "upper_mark_eV": -2.1}, "In 5s": {"electrons_per_atom": 1.1, "centre_eV": -6.52, "lower_mark_eV": -9.5, "upper_mark_eV": -1.2}, "In 5p": {"electrons_per_atom": 2.2, "centre_eV": -4.37, "lower_mark_eV": -7.9, "upper_mark_eV": -0.8}}, "states_at_the_fermi_level_per_eV_per_atom": 0.44, "mean_states_per_eV_per_atom_in_ranges_from_the_fermi_level": {"−1.5 to 0 eV": 0.43, "−0.3 to 0 eV": 0.44, "0 to 0.3 eV": 0.53, "0 to 1.5 eV": 0.77}, "shares_at_the_fermi_level_percent": {"Sc 3d": 39, "Pt 5d": 25, "In 5p": 8, "In 5s": 2, "the rest": 27}, "states_at_the_fermi_level_per_eV_per_atom_of_its_element": {"Sc 3d": 0.43, "Pt 5d": 0.22, "In 5s": 0.077, "In 5p": 0.34}}, "structure": {"cell": {"a": 3.296, "c": 16.336}, "sites": [["Sc", "2g", 0, 0, 0.1007], ["Sc", "2g", 0, 0, 0.3024], ["Pt", "1c", 0.5, 0.5, 0], ["Pt", "2h", 0.5, 0.5, 0.2006], ["Pt", "2h", 0.5, 0.5, 0.3957], ["In", "1b", 0, 0, 0.5]], "relaxed_in": "r²SCAN", "starting_structure": "a calculated one from the Alexandria database"}, "ground_state": {"method": "r²SCAN", "program": "our DFT code", "energy_above_hull_meV_per_atom": 33, "magnetic_order": "none"}, "notes_on_the_results": {"notes": ["Within 1.5 eV of the Fermi level the density of states, per eV and atom and averaged over about 0.1 eV, is highest (1.15) at the upper end of that range. Within 1.5 eV of the Fermi level it is lowest (0.30) at the lower end of that range.", "The remaining notes are on the crystal's structure and ground state.", "Another structure of this formula, one from our own calculations in space group P4/m, lies 33 meV per atom below the crystal."]}, "run_times": {"this_property": ["Our DFT code, r²SCAN single point with density of states (10 atoms, 363 k-points, 1,600-point k-mesh for the density of states): 19 s on 16 vCPUs (AMD EPYC)."]}}